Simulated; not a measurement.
{"formula": "LaGaSe2", "space_group": "Pm", "property": "infrared spectrum", "method": {"name": "r²SCAN+rVV10, from the harmonic vibrations at Γ and the Born charges, with the response to a field in r²SCAN", "program": "dft", "known_error": "In our tests of r²SCAN on 200 measured infrared and Raman lines of 41 crystals, half of the frequencies were within 1.6% and nine in ten within 7%, soft ones worst, but no intensity was compared with a measurement."}, "notes": ["By symmetry, the optical modes are 6A′ + 3A″, seen in both Raman and infrared spectra.", "Only a few kinds of bond are examined in naming a mode's motion, so it may also stretch others.", "The lines are at their harmonic, transverse frequencies. Stability away from Γ wasn't calculated. Intensities are areas, averaged over directions and for a mole of the formula as it's written. A relative one has the largest as 100. Brackets give the direction of the field that is absorbed. Only the main shares of the kinetic energy are given."], "caution": "The crystal's structure or ground state is in some doubt; see the notes after the results.", "structure": {"cell": {"a": 4.212, "b": 4.24, "c": 5.866, "beta": 110.11}, "sites": [["La", "1a", 0, 0, 0], ["Ga", "1b", 0.3267, 0.5, 0.4151], ["Se", "1a", 0.7149, 0, 0.4231], ["Se", "1b", 0.4369, 0.5, 0.8574]], "relaxed_in": "r²SCAN+rVV10", "starting_structure": "a calculated one from the Alexandria database"}, "values": {"infrared_active_lines": 9, "strongest_line_cm-1": 135, "its_intensity_km_per_mol": 347, "total_intensity_km_per_mol": 1115, "highest_polar_longitudinal_frequency_cm-1": 239, "lines": [{"frequency_cm-1": 81, "symmetry": "A′ (⊥ b)", "relative_intensity": 2, "raman_active": true, "kinetic_energy": "Ga 58%, La 22%, Se 20%"}, {"frequency_cm-1": 95, "symmetry": "A″ (∥ b)", "relative_intensity": 14, "raman_active": true, "kinetic_energy": "Se 53%, La 28%, Ga 19%"}, {"frequency_cm-1": 135, "symmetry": "A″ (∥ b)", "relative_intensity": 100, "raman_active": true, "kinetic_energy": "Ga 55%, Se 43%", "motion": "stretches Ga–Se"}, {"frequency_cm-1": 136, "symmetry": "A′ (⊥ b)", "relative_intensity": 32, "raman_active": true, "kinetic_energy": "Se 56%, La 33%"}, {"frequency_cm-1": 148, "symmetry": "A′ (⊥ b)", "relative_intensity": 2, "raman_active": true, "kinetic_energy": "Se 74%"}, {"frequency_cm-1": 151, "symmetry": "A′ (⊥ b)", "relative_intensity": 57, "raman_active": true, "kinetic_energy": "Se 71%, La 25%"}, {"frequency_cm-1": 161, "symmetry": "A′ (⊥ b)", "relative_intensity": 77, "raman_active": true, "kinetic_energy": "Se 55%, La 30%, Ga 15%"}, {"frequency_cm-1": 161, "symmetry": "A″ (∥ b)", "relative_intensity": 13, "raman_active": true, "kinetic_energy": "Se 61%, La 31%"}, {"frequency_cm-1": 225, "symmetry": "A′ (⊥ b)", "relative_intensity": 25, "raman_active": true, "kinetic_energy": "Ga 59%, Se 38%", "motion": "stretches Ga–Se"}]}, "ground_state": {"method": "r²SCAN+rVV10", "program": "dft", "energy_above_hull_meV_per_atom": 28, "magnetic_order": "none"}, "notes_on_the_results": {"notes": ["The Born charges, as means over directions and each element's atoms, are 3.72 for La, 2.08 for Ga and −2.90 for Se. A line's dipole needn't follow from the mean Born charges, since their principal values run from 1.49 to 2.38 for Ga and from −3.69 to −2.45 for Se.", "The remaining notes are on the crystal's structure and ground state.", "At its size, the gap in r²SCAN+rVV10 is typically 20 to 40% too narrow, by our tests, and can be under half the real one."]}, "run_times": {"this_property": ["r²SCAN+rVV10 finite-difference Γ-point phonons with their ground state (4 atoms, 216 k-points): 2.0 min on 4 vCPUs (Intel Xeon).", "r²SCAN DFPT permittivity and Born charges with their ground state (4 atoms, 216 k-points, further k-points of its own for the field's response): 49 s on 4 vCPUs (AMD EPYC 9R45).", "Together these used 11 vCPU-minutes."]}}